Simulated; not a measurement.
{"formula": "C6H16F2N2O6SU", "space_group": "P-1", "property": "relaxed structure and formation energy", "method": {"name": "r²SCAN+rVV10", "program": "dft", "known_error": "On molecular and organic crystals with hydrogen in our tests, none with a Hubbard U, it put 14 formation energies 0.1 eV per atom below their measured enthalpies, and made volumes 5% too small, on average. Its competing phases and elements may have used any of our builds. Put on one zero, their energies agreed within 0.13 meV per atom in nine of ten, but about one magnetic run in fifty ended in another state."}, "notes": ["The values with spin–orbit coupling rest on a further run, with no atom moved. All the others leave it out. With Pa to Cm we haven't tested the coupling's effect on the formation energy against measurement, and it can differ much between functionals and between programs.", "The hull is built from a list of measured and predicted phases of these elements, in the same method. Most of those were relaxed by a learned potential and then loosely by DFT, which in a few left the potential's cell as it was.", "In our tests the cohesive energies of Th to Cm missed by up to 1 eV per atom.", "The formation energy leaves out zero-point energy, which matters with so much hydrogen, and in our tests those of compounds rich in N–H bonds lay 0.06 to 0.19 eV per atom below their measured enthalpies.", "An organic compound can lie far above the hull and still keep, since its bonds change only over high barriers.", "The groups are judged by their atoms' distances, and leave out bonds to metals.", "A label such as N1 counts that element's sites, in the structure's order.", "Our list of phases has no other structure of this formula, so none was compared.", "Uranium has no stable isotope, so this crystal is radioactive.", "The gap in r²SCAN+rVV10 is typically 20 to 30% too narrow, by our tests.", "With spin–orbit coupling a gap in r²SCAN+rVV10 is usually too narrow, so it needn't be nearer the real one than the gap without."], "structure": {"cell": {"a": 6.823, "b": 9.692, "c": 9.899, "alpha": 72.86, "beta": 86.17, "gamma": 78.25}, "sites": [["N", "2i", 0.0051, 0.1128, 0.3214], ["N", "2i", 0.1499, 0.6275, 0.2668], ["H", "2i", 0.0174, 0.0155, 0.1589], ["H", "2i", 0.015, 0.7828, 0.6653], ["H", "2i", 0.0798, 0.54, 0.3125], ["H", "2i", 0.1018, 0.9406, 0.6199], ["H", "2i", 0.1135, 0.3196, 0.1113], ["H", "2i", 0.0888, 0.7099, 0.3124], ["H", "2i", 0.1307, 0.1505, 0.8917], ["H", "2i", 0.1505, 0.5701, 0.0811], ["H", "2i", 0.1432, 0.0556, 0.3593], ["H", "2i", 0.2013, 0.3207, 0.866], ["H", "2i", 0.2357, 0.8721, 0.0636], ["H", "2i", 0.2846, 0.1574, 0.1104], ["H", "2i", 0.2777, 0.7018, 0.8435], ["H", "2i", 0.3009, 0.5923, 0.2893], ["H", "2i", 0.3324, 0.8782, 0.8151], ["H", "2i", 0.4169, 0.7158, 0.0609], ["U", "2i", 0.3998, 0.1982, 0.5373], ["C", "2i", 0.0173, 0.8726, 0.8315], ["C", "2i", 0.098, 0.2515, 0.9245], ["C", "2i", 0.1183, 0.6727, 0.111], ["C", "2i", 0.1317, 0.2169, 0.0826], ["C", "2i", 0.2344, 0.8041, 0.8734], ["C", "2i", 0.2628, 0.7703, 0.0323], ["O", "2i", 0.0887, 0.5899, 0.693], ["O", "2i", 0.2533, 0.4341, 0.5544], ["O", "2i", 0.3294, 0.2629, 0.3561], ["O", "2i", 0.3334, 0.673, 0.517], ["O", "2i", 0.44, 0.4781, 0.7335], ["O", "2i", 0.5126, 0.8738, 0.2848], ["S", "2i", 0.2818, 0.5427, 0.629], ["F", "2i", 0.0928, 0.1705, 0.6131], ["F", "2i", 0.3272, 0.969, 0.5192]], "relaxed_in": "r²SCAN+rVV10", "before_relaxation": {"source": "a measured one from the Crystallography Open Database", "space_group": "P-1", "cell": {"a": 6.91, "b": 9.661, "c": 10.103, "alpha": 72.66, "beta": 87.07, "gamma": 77.96}, "sites": [["N", "2i", 0.0063, 0.1076, 0.3157], ["N", "2i", 0.1421, 0.6231, 0.2674], ["H", "2i", 0.02, 0.0337, 0.1408], ["H", "2i", 0.0328, 0.7949, 0.6645], ["H", "2i", 0.048, 0.5583, 0.3141], ["H", "2i", 0.0816, 0.96, 0.6322], ["H", "2i", 0.1048, 0.3187, 0.11], ["H", "2i", 0.117, 0.714, 0.2989], ["H", "2i", 0.1356, 0.1667, 0.9004], ["H", "2i", 0.1444, 0.574, 0.0835], ["H", "2i", 0.1469, 0.0624, 0.3457], ["H", "2i", 0.1891, 0.3288, 0.8785], ["H", "2i", 0.2253, 0.8589, 0.0651], ["H", "2i", 0.2669, 0.1689, 0.1106], ["H", "2i", 0.2713, 0.7071, 0.8549], ["H", "2i", 0.2811, 0.5679, 0.292], ["H", "2i", 0.3161, 0.8717, 0.8338], ["H", "2i", 0.3943, 0.7124, 0.0666], ["U", "2i", 0.4036, 0.1958, 0.5399], ["C", "2i", 0.0146, 0.8699, 0.8371], ["C", "2i", 0.1007, 0.2602, 0.9275], ["C", "2i", 0.1135, 0.666, 0.1133], ["C", "2i", 0.1283, 0.2242, 0.0844], ["C", "2i", 0.2304, 0.8005, 0.8817], ["C", "2i", 0.2551, 0.7647, 0.0388], ["O", "2i", 0.1011, 0.5948, 0.6888], ["O", "2i", 0.2561, 0.4327, 0.5585], ["O", "2i", 0.319, 0.264, 0.3645], ["O", "2i", 0.3375, 0.6719, 0.5141], ["O", "2i", 0.4475, 0.4803, 0.7281], ["O", "2i", 0.4974, 0.8809, 0.2882], ["S", "2i", 0.2883, 0.5441, 0.6268], ["F", "2i", 0.1045, 0.168, 0.6233], ["F", "2i", 0.3319, 0.9669, 0.5243]]}}, "values": {"formation_energy_eV_per_atom": -0.96, "energy_above_hull_meV_per_atom": 84, "cohesive_energy_eV_per_atom": 4.52, "band_gap_eV": 2.69, "gap_is_direct": true, "least_direct_gap_eV": 2.69, "density_g_per_cm3": 2.82, "volume_Å3_per_atom": 9.01, "magnetic_order": "none", "formation_energy_with_spin_orbit_eV_per_atom": -0.962, "band_gap_with_spin_orbit_eV": 2.46, "least_direct_gap_with_spin_orbit_eV": 2.46, "covalent_groups_of_non_metals_per_formula_unit": {"C6H16N2": 1, "SO4": 1}, "dimensions_of_bonding": 1, "is_polar": false, "nearest_neighbours_Å": {"N–H": 1.02, "H–C": 1.09, "O–S": 1.45, "U–O": 1.78, "H–F": 1.79}, "neighbours": {"N1 and N2": "3 H at 1.02 to 1.04 Å and 1 C at 1.49 Å", "H1, H5, H7, H8, H10, H11, H12, H13, H15 and H16": "1 C at 1.09 to 1.10 Å", "H2, H3 and H14": "1 N at 1.03 to 1.04 Å, facing 1 O at 1.78 to 1.88 Å (N–H···O 153 to 162°)", "H4, H6 and H9": "1 N at 1.02 to 1.03 Å, facing 1 F at 1.79 to 1.96 Å (N–H···F 149 to 160°)", "U": "4 O (2 at 1.78 to 1.79 and 2 at 2.35 to 2.36 Å, the nearest two 176° apart) and 3 F (1 at 2.22, 1 at 2.36 and 1 at 2.43 Å) [distorted UO₄F₃ pentagonal bipyramid]", "C1 and C3": "1 H at 1.09 to 1.10 Å, 1 N at 1.49 Å and 2 C at 1.52 Å", "C2, C4, C5 and C6": "2 H at 1.09 to 1.10 Å (107° apart) and 2 C at 1.52 to 1.53 Å (C–C–C 109 to 111°)", "O1 and O5": "1 S at 1.45 to 1.47 Å", "O2 and O4": "1 S at 1.50 Å and 1 U at 2.35 to 2.36 Å", "O3 and O6": "1 U at 1.78 to 1.79 Å", "S": "4 O (1 at 1.45, 1 at 1.47 and 2 at 1.50 Å)", "F1": "1 H at 1.79 Å (bonded to another atom) and 1 U at 2.22 Å", "F2": "1 H at 1.80 Å (bonded to another atom) and 2 U at 2.36 and 2.43 Å (U–F–U 116°)"}, "lowest_mixture_of_other_formulas": [{"formula": "H2O", "space_group": "R-3", "share_of_atoms": 0.353, "formation_energy_eV_per_atom": -1.067, "structure_is_from": "the Materials Project"}, {"formula": "NH4F", "space_group": "P-43m", "share_of_atoms": 0.353, "formation_energy_eV_per_atom": -0.962, "structure_is_from": "our own calculations"}, {"formula": "C", "share_of_atoms": 0.176}, {"formula": "UO2", "space_group": "Cmce", "share_of_atoms": 0.088, "formation_energy_eV_per_atom": -3.712, "structure_is_from": "our own calculations"}, {"formula": "S", "share_of_atoms": 0.029}], "energy_above_that_mixture_meV_per_atom": 84}, "measured": ["Measured at 150 K: a = 6.910 Å, b = 9.661 Å, c = 10.103 Å, α = 72.66°, β = 87.07° and γ = 77.96° (Doran et al., Dalton Transactions, 2005; COD 7008565). The relaxed volume is 2.7% smaller. In the measured cell, the relaxed fractional coordinates put every atom but H within 0.13 Å of its measured place, and every H within 0.29 Å. A measured place of H is often rough, above all where it was found with X-rays, which hardly see H and put it too near the atom that it is bonded to.", "Measured: volume 9.26 Å³/atom (150 K, diffraction)."], "notes_on_the_results": {"notes": ["DFT reaches this structure both by itself and after a learned potential has taken the relaxation's first steps. No distortion of lower symmetry was looked for, except any that an order of spins or orbitals brings, so the crystal may be unstable against one.", "Through its 4 O and 3 F, U shares an edge with 1 U, and corners with 2 S. Through its 4 O, S shares corners with 2 U. That count leaves out N and C.", "The strongest bonds, judged by their lengths, form chains and separate C₆H₁₆N₂ groups, and the shortest contact between those is H–O at 1.78 Å. Between atoms other than H it is N–O at 2.78 Å.", "The formation energy is relative to N₂ molecules, H₂ molecules, α-U, graphite, O₂ molecules, orthorhombic S₈ and F₂ molecules.", "The NH₄F in the mixture lies 11 meV per atom below a measured form, which is in space group P6_3mc (COD 2107259).", "The relaxed crystal is itself among the listed phases, and the Materials Project or the COD lists a sample in its space group.", "No moments survive from a start with parallel spins.", "The band gap is direct, at the zone-boundary point k = (0, 0.5, 0). The conduction bands are as low at the zone-boundary point k = (0, 0.5, 0.5), to within 0.01 eV. Here k is in the reciprocal axes of the conventional cell."]}, "run_times": {"relaxation_and_ground_state": ["The learned potential PET-OMat, first guess at the structure, which DFT may not use (68 atoms): 48 s on 4 vCPUs (AMD EPYC).", "r²SCAN+rVV10 single point, 3 runs (68 atoms): from 10 s (12 k-points) to 22 s (18 k-points, spin-polarised) on 16 vCPUs (AMD EPYC), summing to 53 s.", "r²SCAN+rVV10 relaxation, 4 runs (68 atoms): from 1.7 min (72 k-points, 2 steps) to 5.1 min (18 k-points, 13 steps) on 16 vCPUs (AMD EPYC), summing to 14 min.", "r²SCAN+rVV10 single point with band energies, 2 runs (68 atoms, 18 k-points): 16 s (bands at 14 k-points) and 36 s (bands at 77 k-points) on 16 vCPUs (AMD EPYC).", "r²SCAN+rVV10+SOC single point with band energies, 2 runs (68 atoms, 12 k-points): 34 s (bands at 12 k-points) and 42 s (with a search for the band edges over many further k-points) on 16 vCPUs (AMD EPYC).", "Together these used 4.7 vCPU-hours."]}}